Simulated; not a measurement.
{"formula": "AgCd2GaSe4", "space_group": "Pmn2_1", "property": "Bader charges", "method": {"name": "r²SCAN+rVV10, with Bader's analysis of the density", "program": "our DFT code", "known_error": "In our tests on over 100 crystals, our DFT code's and VASP's mean charges of an element differed by 0.01 e in the median, and by about 0.3 e at most, in perchlorates, where our DFT code's match a calculation with all the electrons."}, "notes": ["A Bader charge is not an oxidation state: in a salt it's usually smaller, and in an alloy it also counts how the atoms share the space.", "Our own script averages the atoms' charges, and gives any maximum of the density on a bond between two like atoms of a non-metal or metalloid to those atoms.", "The remaining notes are on the crystal's structure and ground state.", "r²SCAN+rVV10 puts Cu's and Ag's filled d levels too high, so such a compound's gap is typically 0.6 to 1.1 eV too narrow, and can close."], "structure": {"cell": {"a": 8.481, "b": 7.217, "c": 6.912}, "sites": [["Ag", "2a", 0, 0.1579, 0], ["Cd", "4b", 0.2466, 0.3252, 0.495], ["Ga", "2a", 0, 0.8228, 0.4997], ["Se", "2a", 0, 0.1367, 0.6183], ["Se", "2a", 0, 0.822, 0.1513], ["Se", "4b", 0.2369, 0.6744, 0.6128]], "relaxed_in": "r²SCAN+rVV10", "starting_structure": "a calculated one from the Open Quantum Materials Database"}, "values": {"mean_charges_e": {"Ag": 0.33, "Cd": 0.82, "Ga": 1.11, "Se": -0.77}, "mean_basin_volumes_Å3": {"Ag": 23.8, "Cd": 21.8, "Ga": 14.6, "Se": 32.4}}, "ground_state": {"method": "r²SCAN+rVV10", "program": "our DFT code", "energy_above_hull_meV_per_atom": 2, "magnetic_order": "none"}, "run_times": {"this_property": ["Our DFT code, r²SCAN+rVV10 single point with Bader charges (16 atoms, 96 k-points): 30 s on 16 vCPUs (AMD EPYC)."]}}